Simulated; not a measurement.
{"formula": "C10H8BrN3O2", "space_group": "P-1", "property": "orbital make-up of the electronic states", "method": {"name": "r²SCAN+rVV10, with Löwdin's projections of the states", "program": "our DFT code", "known_error": "In our tests on 61 crystals, our DFT code and VASP agreed within 0.05 eV on a centre and 1 point on a share nine times in ten, but another choice of orbitals often changes a share by 10 to 60% of itself, and typically moves a centre by 0.1 eV, or by 0.3 for an early metal's d and 0.7 for a metal's p."}, "notes": ["Our DFT code projects the states on free atoms' orbitals, made orthogonal by Löwdin's method, and our own script averages over energy, so counts and shares are approximate.", "A shell's centre is the mean energy of the middle 80% of its filled states, over all its element's atoms, and its marks are the means around their 10% and 90% points. Its count includes its share of the bonds, so a formally empty shell has one too.", "What a shell has below the lowest energy that is counted, as in the 2s bands of N, O and F, is left out, so its count can be short.", "Energies are from the valence-band top, and states are counted down to −12 eV. A shell may have gaps between its marks, so its centre is a mean and needn't be a level. Weight in a distant band can pull a mark far out, and the centre too.", "The shares of the highest filled and the lowest empty state are means over any states that are degenerate with them. Those within 0.3 eV can differ, since a flatter band nearby can outweigh that state.", "The rest of the states lies in shells that aren't named, such as most elements' outer s, or in no orbital, as between the atoms.", "These states are calculated without spin–orbit coupling, which would split Br 4p.", "The remaining notes are on the crystal's structure and ground state.", "In a crystal of molecules, the gap in r²SCAN+rVV10 was typically 35 to 45% narrower than by G₀W₀ in our tests."], "values": {"filled_shells": {"C 2p": {"electrons_per_atom": 2.8, "centre_eV": -4.75, "lower_mark_eV": -9.4, "upper_mark_eV": -0.8}, "H 1s": {"electrons_per_atom": 0.7, "centre_eV": -5.4, "lower_mark_eV": -9.8, "upper_mark_eV": -3.1}, "O 2p": {"electrons_per_atom": 4.4, "centre_eV": -3.32, "lower_mark_eV": -8.2, "upper_mark_eV": -1.0}, "N 2p": {"electrons_per_atom": 2.9, "centre_eV": -5.56, "lower_mark_eV": -9.9, "upper_mark_eV": -1.5}, "Br 4p": {"electrons_per_atom": 4.9, "centre_eV": -2.56, "lower_mark_eV": -6.1, "upper_mark_eV": -0.6}}, "shares_within_0.3_eV_of_the_valence_band_top_percent": {"C 2p": 55, "Br 4p": 22, "N 2p": 10, "O 2p": 9, "H 1s": 3, "the rest": 1}, "shares_within_0.3_eV_of_the_conduction_band_bottom_percent": {"O 2p": 42, "N 2p": 34, "C 2p": 18, "Br 4p": 3, "H 1s": 1, "the rest": 3}, "shares_of_the_highest_filled_state_percent": {"C 2p": 55, "Br 4p": 21, "O 2p": 10, "N 2p": 10, "H 1s": 3, "the rest": 1}, "shares_of_the_lowest_empty_state_percent": {"O 2p": 41, "N 2p": 33, "C 2p": 19, "Br 4p": 3, "H 1s": 1, "the rest": 3}}, "structure": {"cell": {"a": 6.737, "b": 6.89, "c": 11.146, "alpha": 107.37, "beta": 94.34, "gamma": 91.09}, "sites": [["C", "2i", 0.0038, 0.1865, 0.417], ["C", "2i", 0.0159, 0.0287, 0.3063], ["C", "2i", 0.1762, 0.2785, 0.49], ["C", "2i", 0.1902, 0.5233, 0.2566], ["C", "2i", 0.2027, 0.9665, 0.2697], ["C", "2i", 0.2157, 0.5982, 0.1472], ["C", "2i", 0.2499, 0.8199, 0.0401], ["C", "2i", 0.2673, 0.6211, 0.9656], ["C", "2i", 0.3621, 0.2125, 0.4526], ["C", "2i", 0.3768, 0.056, 0.3416], ["H", "2i", 0.1164, 0.0457, 0.7516], ["H", "2i", 0.1416, 0.7626, 0.5546], ["H", "2i", 0.123, 0.6373, 0.3305], ["H", "2i", 0.0971, 0.3835, 0.2281], ["H", "2i", 0.1682, 0.401, 0.5768], ["H", "2i", 0.3346, 0.4876, 0.2947], ["H", "2i", 0.4802, 0.9975, 0.6899], ["H", "2i", 0.5042, 0.7164, 0.4894], ["O", "2i", 0.3207, 0.6779, 0.7793], ["O", "2i", 0.329, 0.3677, 0.7902], ["N", "2i", 0.2176, 0.8025, 0.1563], ["N", "2i", 0.2455, 0.4874, 0.0326], ["N", "2i", 0.3077, 0.5517, 0.8377], ["Br", "2i", 0.2564, 0.072, 0.0135]], "relaxed_in": "r²SCAN+rVV10", "starting_structure": "a measured one from the Crystallography Open Database"}, "ground_state": {"method": "r²SCAN+rVV10", "program": "our DFT code", "energy_above_hull_meV_per_atom": 411, "magnetic_order": "none"}, "notes_on_the_results": {"notes": ["The remaining notes are on the crystal's structure and ground state.", "Its volume ends 5% smaller than in the measured structure from which it began. The calculation leaves out thermal and zero-point expansion."]}, "run_times": {"this_property": ["Our DFT code, r²SCAN+rVV10 single point with density of states (48 atoms, 48 k-points, 486-point k-mesh for the density of states): 2.0 min on 16 vCPUs (AMD EPYC)."]}}